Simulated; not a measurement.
{"step": "MoH2Cp2* → MoHCp2* + H*", "covered_by": "H*, 18 in the cell, or 10.8 a nm²", "abbreviations": {"Cp": "cyclopentadienyl, C5H5"}, "face": "Mo(321)", "about": "Part of a network of reactions for the thermal atomic layer deposition of Mo on itself. The slab was cut from the crystal at rev-vdW-DF2's lattice (a = 3.149 Å), and is 8.2 Å thick, with its lowest 45% of atoms held. It has narrow (110) terraces, between close-packed steps. In rev-vdW-DF2's tests of this slab with Cl, CO and an adatom, a finer k-mesh than the energies' moved an energy of adsorption by up to 0.02 eV (0.9%), a wider cell (where the site was the same) by 0.010 eV (0.5%), and more held layers by 0.007 eV (0.4%), where the percentages are of those energies' mean size.", "method": "Plane-wave PAW DFT in our DFT code. rev-vdW-DF2 made the structures and vibrations, from starts that learned potentials proposed, and r²SCAN+rVV10, optB88-vdW and RPBE are single points on those structures. optB88-vdW is close kin to rev-vdW-DF2, so their agreement shows little. RPBE has no dispersion, so it binds large fragments too weakly, to the slab and to each other. A star marks what is adsorbed. Energies are electronic, with no zero-point energy unless they say so. PET-MAD ran with D3 dispersion. The slab is Mo99, with its lowest 45 atoms held, in a cell of 1.67 nm² by 25 Å, with a dipole correction. Its k-mesh is 2×2 shifted for structures and 2×2 shifted for energies, which are extrapolated from a Gaussian smearing of 0.2 eV. Each energy had a search for lower electronic states. rev-vdW-DF2's also tested for a magnet, and the other methods have spin only where it found one. In a bond or a structure the slab's atoms are marked (s) and the layer's (l), and z is from the slab's highest atom under the layer alone. Atoms count as bonded within 1.22 times the sum of their covalent radii plus 0.1 Å, and hollows of different stacking aren't told apart. Wavenumbers are with the slab held still, so by the reduced mass the stretch of a bond to one of its atoms is too low, by up to about half where that atom is much the lighter. The layer is held still too, so the stretch of a heavy atom's bond to one of its light atoms can be several times too low. The layer's copies are spectators, and whatever the equation names is added to them. Every structure has that same count, which stay whole on the slab but are arranged anew, and its energy is taken against the layer alone, as its own search arranged it, which needn't be the lowest way. What is added can squeeze the spectators into the rest of a small cell, which can cost more than on a wide face at this coverage. Only a metal atom that is added, bare or in a complex, may bond to spectators, and not if one of its ligands is their like. Any other bond to one counts as another species, and so as another step. Whether such a layer would form, or last at a process's temperature, isn't tested here. Each reactant and product is at its lowest found, in a cell of its own with the whole layer. But MoH2Cp2* was sought by landing the free molecule, so a lower form may lie behind a barrier. A path may pass through such a form, and the values still count from the given one.", "the_layer_alone_in_rev-vdW-DF2": {"copies_by_their_bonds": {"H to 2 Mo": 9, "H to 3 Mo": 9}}, "search": "The learned potential PET-MAD began 18 scans and 40 guesses with the bonds half made, tried tops in 64 further arrangements of the spectators, and refined the lowest. DFT tried 3 of its lowest paths, and a lower one may exist. Moves between sites, of the spectators too, are taken to be faster than the step.", "known_errors": ["Against 15 barriers of small molecules on Ru, Rh, Ir and NiAl, derived from measurements (three are those of functionals that match molecular beams, one of them RPBE), the mean absolute error was 0.41 eV (46% of the mean size) in rev-vdW-DF2, 0.50 (55%) in r²SCAN+rVV10, 0.35 (39%) in optB88-vdW and 0.16 (18%) in RPBE. On average rev-vdW-DF2 put the 7 from the gas 0.56 eV (77%) too low, the 5 splittings on the surface 0.29 eV (31%) too low and the 3 recombinations 0.28 eV (22%) too high. In rev-vdW-DF2, 29 differences between them of over 0.2 eV (0.87 on average) were 58% off, and 86% had the right sign. So rev-vdW-DF2 missed our pass mark (0.2 eV and 25%, with differences under 50% off and 85% right in sign). RPBE met it. Trends between faces are barely tested. No measured case had a halogen, a precursor or a large ligand, or was on Mo or a silicide.", "In all 26 whole reactions that were checked against tabulated enthalpies (of metal halides, carbonyls and RuO₄), all four methods put the way from the gaseous precursor to the film too far uphill, by a mean 1.6 to 1.9 eV a molecule (47% to 57% of the mean size). Their spread doesn't show this error, and how it's shared among the steps is unknown.", "That check is of clean faces. Among spectators only two values were checked, water's binding among O on Ru and CO's barrier to burning among O on Rh (with 0.44 of a layer, against the measured 0.5), and the mean absolute error was 0.18 eV (20% of the mean size) in rev-vdW-DF2, 0.33 (37%) in r²SCAN+rVV10, 0.18 (21%) in optB88-vdW and 0.27 (30%) in RPBE. These are too few for a pass.", "A lower arrangement may exist. A fragment that is no step's reactant has seldom had such a start.", "Of 161 random states and tops on covered faces, a search twice as long from another seed found one lower by over 0.1 eV for 29 (18%), by 1.12 eV at most, and only a higher one for 25. It found one for 1 of the 2 that had none.", "In 14 random cases with no spin in the narrower cells, VASP's r²SCAN+rVV10 gave the saddles' heights over their two ends within 0.008 eV of this program's on average (1.0% of their mean size), and 0.04 eV at worst."], "outcome": "The top is a saddle that was converged on DFT's forces, with a negative curvature along its mode. DFT relaxations from its two sides gave the structures before and after it. Those could stop at 0.05 eV/Å, so either may be a shelf and no true minimum.", "top_above_the_reactants_eV": {"covered": {"rev-vdW-DF2": 0.05, "r²SCAN+rVV10": 0.05, "optB88-vdW": 0.09, "RPBE": 0.09, "range": "0.04 eV, of values near zero (0.04 eV without RPBE)"}, "clean": {"rev-vdW-DF2": 0.08, "r²SCAN+rVV10": 0.06, "optB88-vdW": 0.16, "RPBE": 0.1}}, "top_above_the_free_molecule_eV": {"covered": {"rev-vdW-DF2": -3.08, "r²SCAN+rVV10": -3.47, "optB88-vdW": -2.57, "RPBE": -0.23, "range": "3.24 eV, 139% of their mean size (0.90 eV without RPBE)", "signs": "agree"}, "clean": {"rev-vdW-DF2": -4.48, "r²SCAN+rVV10": -5.0, "optB88-vdW": -4.15, "RPBE": -2.1}}, "rise_of_the_top_from_the_clean_face_eV": {"rev-vdW-DF2": 1.4, "r²SCAN+rVV10": 1.53, "optB88-vdW": 1.58, "RPBE": 1.86, "range": "0.46 eV, 29% of their mean size (0.18 eV without RPBE)", "signs": "agree"}, "entrance": "PET-MAD pressed the molecule through the layer onto the slab and lifted it off in several ways, and DFT relaxed only the highest point of the lowest one or two, with the height of its centre held and springs that keep its bonds from stretching far, which can raise it. A point whose layer then moved by over 0.8 Å is passed over, so the easiest way in may be lower. It lay 3.5 Å from the slab, and at -0.61 eV against the free molecule in rev-vdW-DF2. So no clear barrier over the gas was seen, but the potential may hide one further in.", "rates": {"about": "By transition-state theory, at kT/h over the highest in free energy of the top and the two sides, with no tunnelling, diffusion or count of equivalent paths. Where two fragments meet, a constant is per site, and is to be multiplied by both coverages. The adsorbate's atoms vibrate harmonically on a rigid slab, with imaginary modes and those under 50 cm⁻¹ raised to that, which understates the entropy of what is loosely bound. They leave out the layer's own vibrations and the entropy of its arrangements. The products apart have no energy here, so no rise to them is counted.", "°C": [200, 300, 400], "forward": {"rev-vdW-DF2_zero_point_change_to_the_top_eV": -0.05, "rev-vdW-DF2_prefactor_over_the_top_at_300_°C_per_s": "2.9e+12", "log10_rate_constant_per_s": {"rev-vdW-DF2": [12.4, 12.5, 12.5], "r²SCAN+rVV10": [12.5, 12.5, 12.5], "optB88-vdW": [12.1, 12.2, 12.2], "RPBE": [12.0, 12.1, 12.2], "range": [0.5, 0.4, 0.3], "range_without_RPBE": [0.4, 0.3, 0.3]}}, "from_the_gas": {"about": "Of an ideal gas that is trapped at every collision, and then either leaves or takes this step, on 15 sites a nm². It assumes a free way to where the path begins, which may be a ready hole in the layer, so the real chance may be orders of magnitude lower.", "collisions_per_site_and_s_at_10_Pa": [5300.0, 4900.0, 4500.0], "log10_chance_per_collision_if_the_way_in_is_free": {"rev-vdW-DF2": [0.0, 0.0, 0.0], "r²SCAN+rVV10": [0.0, 0.0, 0.0], "optB88-vdW": [0.0, 0.0, 0.0], "RPBE": [-1.9, -2.5, -2.8], "range": [1.9, 2.5, 2.8], "range_without_RPBE": [0.0, 0.0, 0.0]}}}, "in_rev-vdW-DF2": {"apart": {"MoH2Cp2*": "Mo to 6 Mo; C to 1 Mo (×2); C to 2 Mo (×2); C to 3 Mo; H to 1 Mo (×2)", "H*": "H to 2 Mo"}, "along_the_path": {"before": {"eV_against_the_top_on_the_structures_mesh": 0.0, "parting_Mo1–H22_Å": 2.02, "bonded": "Mo to 6 Mo; C to 2 Mo; C to 1 Mo (×4); C to 3 Mo; H to 1 Mo; H to 2 Mo (×2)"}, "top": {"eV_against_the_top_on_the_structures_mesh": 0.0, "parting_Mo1–H22_Å": 2.14, "bonded": "Mo to 6 Mo; C to 2 Mo; C to 1 Mo (×4); C to 3 Mo; H to 1 Mo; H to 2 Mo (×2)"}, "after": {"eV_against_the_top_on_the_structures_mesh": -0.15, "parting_Mo1–H22_Å": 2.9, "bonded": "Mo to 6 Mo; C to 2 Mo (×2); C to 1 Mo (×4); H to 1 Mo; H to 3 Mo; H to 2 Mo"}}, "at_the_top": {"bonds_to_the_slab_Å": {"Mo1–Mo(s)": [2.82, 2.84, 2.91, 3.09, 3.15, 3.34], "C2–Mo(s)": [2.56, 2.6], "C4–Mo(s)": [2.28], "C6–Mo(s)": [2.23], "C8–Mo(s)": [2.55, 2.63, 2.68], "C10–Mo(s)": [2.19], "C20–Mo(s)": [2.45], "H21–Mo(s)": [2.13], "H22–Mo(s)": [1.87, 2.08], "H23–Mo(s)": [1.9, 2.0]}, "own_bonds_Å": {"C2–C4": 1.44, "Mo1–C6": 2.4, "C4–C6": 1.49, "Mo1–H7": 1.98, "C6–C8": 1.5, "C2–C10": 1.45, "C8–C10": 1.45, "Mo1–C12": 2.29, "Mo1–C14": 2.3, "C12–C14": 1.43, "Mo1–C16": 2.37, "C14–C16": 1.44, "Mo1–C18": 2.39, "C16–C18": 1.41, "Mo1–C20": 2.31, "C12–C20": 1.44, "C18–C20": 1.45, "Mo1–H22": 2.14, "Mo1–H23": 1.86}, "bader_charge_e": -1.28, "bader_charges_e": {"Mo1": 0.82, "C2": -0.17, "C4": -0.17, "C6": -0.32, "C8": -0.24, "C10": -0.19, "C12": -0.12, "C14": -0.14, "C16": -0.12, "C18": -0.11, "C20": -0.26}, "work_function_eV": {"the_layer_alone": 5.09, "with_it": 3.9}, "wavenumbers_cm-1": "237i 69 99 105 138 139 166 172 213 220 233 244 302 329 347 387 521 565 572 581 670 697 712 743 768 780 783 790 802 809 830 835 857 875 878 891 907 956 974 988 1008 1013 1026 1034 1047 1090 1103 1172 1209 1211 1296 1308 1314 1324 1330 1353 1383 1401 1446 2543 2701 2989 3061 3080 3106 3117 3139 3153 3155", "to_the_nearest_spectators_Å": ["H13–H(l) 2.07", "H21–H(l) 2.14", "H5–H(l) 2.44"], "structure_Å": "Mo1 0.00 0.00 1.09; C2 2.02 4.24 1.79; H3 2.85 4.87 2.13; C4 2.17 2.87 1.38; H5 3.06 2.29 1.59; C6 0.82 2.24 1.42; H7 0.86 1.41 2.20; C8 -0.12 3.35 1.73; H9 -1.12 3.15 2.16; C10 0.64 4.51 2.13; H11 0.31 5.28 2.83; C12 -1.78 -0.80 2.29; H13 -2.80 -0.80 1.94; C14 -1.15 0.21 3.08; H15 -1.61 1.15 3.39; C16 0.16 -0.26 3.44; H17 0.88 0.28 4.05; C18 0.35 -1.54 2.88; H19 1.23 -2.18 3.01; C20 -0.84 -1.89 2.14; H21 -1.17 -2.93 1.90; H22 2.05 0.18 0.50; H23 -1.24 1.32 0.66; Mo(s) -0.39 -0.79 -1.60; Mo(s) 1.98 0.61 -1.53; Mo(s) -2.37 0.85 -0.80; Mo(s) -0.02 2.22 -0.64; Mo(s) -0.22 -2.88 -0.01; Mo(s) 2.15 -1.60 -0.04; Mo(s) 2.33 3.70 -0.74; Mo(s) 0.39 5.22 0.08; Mo(s) -2.08 3.82 -0.04; H(l) -3.04 -0.91 -0.11; H(l) -0.89 -4.70 0.73; H(l) 5.00 1.51 0.33"}}, "doubts": ["Some of these results are doubtful; see the notes after them."], "notes_on_the_results": {"doubts": ["MoH2Cp2* has a ring that lies on the surface, and holds its Mo by only one carbon, so it's well on the way to splitting.", "MoH2Cp2* on the clean face has a ring that lies on the slab, and holds its Mo by only one carbon, so it's well on the way to splitting.", "On PET-MAD 18 of 112 starts of MoH2Cp2* on the clean face broke up, so it may split as it lands. Its state is only the lowest that stayed whole."]}, "run_times": ["a search for a fragment's layers with the learned potential PET-MAD (139 atoms): 1,909 s on 16 vCPUs (AMD EPYC).", "anneals by molecular dynamics, and relaxations with a learned potential, and not DFT (117 atoms): 124 s on one shared H100.", "relaxations with a learned potential, and not DFT (117 atoms): 2 s on one shared H100.", "rev-vdW-DF2 relaxation of a slab in our DFT code, 4 runs (117 atoms): 101 to 269 s each on 16 vCPUs (AMD EPYC, Intel Xeon).", "rev-vdW-DF2 single point on a slab in our DFT code, with a search for lower electronic states, 4 runs (117 to 140 atoms): 66 to 947 s each on 16 vCPUs (AMD EPYC).", "a search for a fragment's poses with the learned potential PET-MAD (122 atoms): 1,407 s on 16 vCPUs (AMD EPYC).", "a search for a step's saddles with the learned potential PET-MAD, 2 runs (122 to 140 atoms): 1,307 to 2,759 s each on 16 vCPUs (AMD EPYC, Intel Xeon).", "a search for a fragment's poses among spectators with the learned potential PET-MAD (140 atoms): 1,611 s on 16 vCPUs (Intel Xeon).", "rev-vdW-DF2 search for a saddle and its ends in our DFT code, with the learned potential PET-MAD choosing the steps (140 atoms): 2,505 s on 16 vCPUs (AMD EPYC).", "r²SCAN+rVV10 single point on a slab in our DFT code, with a search for lower electronic states, 2 runs (117 to 140 atoms): 314 to 330 s each on 16 vCPUs (AMD EPYC).", "optB88-vdW single point on a slab in our DFT code, with a search for lower electronic states, 2 runs (117 to 140 atoms): 72 to 84 s each on 16 vCPUs (AMD EPYC).", "RPBE single point on a slab in our DFT code, with a search for lower electronic states, 2 runs (117 to 140 atoms): 58 to 104 s each on 16 vCPUs (AMD EPYC, Intel Xeon).", "rev-vdW-DF2 force constants of an adsorbate by finite differences in our DFT code, 4 runs (140 atoms): 1,080 to 3,014 s each on 16 vCPUs (AMD EPYC, Intel Xeon)."]}